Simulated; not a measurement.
{"compound": "Fe(C6H8P)(C5H5)", "formula": "C11H13FeP", "g_per_mol": 232.0, "ligands_with_charges_guessed_from_their_bond_lengths": {"C6H8P": "PCc1cc[cH-]c1, bound by 5 C", "C5H5": "c1cc[cH-]c1, bound by 5 C"}, "crystal": "The start is a measured structure (at 168 K, Goodwin et al., 1999, doi:10.1039/a901036j; COD 7027308). As it's used here, it's in P2_1/c and is made of molecules, with 4 C11H13FeP in a primitive cell.", "method": "Plane-wave PAW DFT in VASP 6.6.1, at 520 eV, without spin–orbit coupling. rev-vdW-DF2 relaxed the crystal, with its cell and in its starting symmetry unless a mode at Γ proved clearly unstable, and the free molecule. r²SCAN-D4, r²SCAN+rVV10 and, in all but the dearest crystals, PBE0-D4 are single points on those structures. The compound is taken to stay this crystal and to evaporate whole: melting, other crystal forms, the loss of a ligand and decomposition weren't calculated, so a value doesn't show that it can be sublimed. Each molecule is in a cube that keeps it over 9 Å from its images, with a dipole correction. The crystal's k-mesh is 2×2×2 for its energies, in a primitive cell of 7.5×10.4×13.5 Å, and repeats over at least 10.5 Å for its relaxation. PBE0's exact exchange is cut off at 7 Å in both phases. No larger or smaller molecule was tried in the vapour. Every method shares rev-vdW-DF2's harmonic vibrations. The crystal has no thermal expansion or disorder, which overstates the entropy of sublimation and the pressure. The gas is ideal, with one conformer and any mirror image. Above its melting point the real pressure is the liquid's, which is lower. The vibrations come from finite differences, of 0.007 Å in the gas and 0.007 Å in the crystal, in a cell of 208 atoms at one k-point, with Phonopy and no dipole–dipole correction. Imaginary modes count as real, and none as under 8 cm⁻¹. By our own approximation, each group that can turn has a weak further spring, so that its entropy tends to a free rotor's and doesn't grow without limit.", "known_errors": ["In a check against measurements, rev-vdW-DF2 met our marks for enthalpies and temperatures, but missed our mark for changes between like compounds. They're mostly halides, carbonyls, cyclopentadienyls and β-diketonates, with no amide or alkoxide. Some vibrations, single points and gases' shapes were redone after its first scores.", "On 69 measured crystals the enthalpy's mean error was 13% in rev-vdW-DF2, 13% in r²SCAN-D4, 19% in r²SCAN+rVV10 and 11% in PBE0-D4, with biases of +8%, +3%, +17% and +3%. Part of that is the measurements', as two of one compound differ by 13% on average, in the 39 that have several. In rev-vdW-DF2 the change between 92 like pairs was off by 14 kJ/mol (81% of its mean size), with the right sign in 40 of the 53 changes of 10 kJ/mol or more.", "On 29, the kelvins at which a measured pressure is reached were off by 8%, 12%, 8% and 12%, in that order of methods, and the pressures by a mean 1.0, 1.6, 1.0 and 1.7 powers of ten. For the 16 metal-organics, hypothetical packings included, log10 of the calculated pressure over the measured one averaged +1.2, +1.9, +0.1 and +2.4, and 9 M(acac)3's entropies of sublimation were 12 to 20% too high, which r²SCAN+rVV10's high enthalpies offset.", "Hypothetical packings were off by 24% in 25 enthalpies and 15% in 6 temperatures, in rev-vdW-DF2. The worst temperature, ZrBr4's, was off by -44%.", "A second DFT program, our DFT code, repeated 44 early crystals' static energies on the same structures. It differed by a mean 1.5% in r²SCAN+rVV10, but was always lower in rev-vdW-DF2: by 4 to 7% for compounds with carbon, and by up to 18% for halides.", "In small crystals, 680 eV (six tested) or finer grids (five) moved the static energies by 0.6% at most. Another 3 Å on the least vacuum and the mesh's least repeat (eleven) moved them by up to 0.3%, or 2% in SbI3. A larger cell for the vibrations moved six crystals' entropies by up to 1.6%, and their lowest optical modes by up to 7%, but in 39 whose first cell had forces of over 0.04 eV/Å it moved the entropy by up to 6%, and in 17 of those a low mode by 10 to 58%. ", "For a random 30 early molecules of over 35 atoms, a longer search of the gas's shapes, from another seed, gained at most 0.6 kJ/mol (0.3% of the static energy). "], "spin": {"net_unpaired_electrons": "0", "about": "No other spin of the crystal's own molecule was calculated."}, "sublimation": [{"change": "Fe(C6H8P)(C5H5), crystal → Fe(C6H8P)(C5H5), gas", "static_energy_kJ_per_mol": {"rev-vdW-DF2": 97.1, "r²SCAN-D4": 86.7, "r²SCAN+rVV10": 98.4, "PBE0-D4": 89.0, "range": "11.7 kJ/mol, 13% of their mean size"}, "enthalpy_at_298_K_kJ_per_mol": {"rev-vdW-DF2": 92.3, "r²SCAN-D4": 81.8, "r²SCAN+rVV10": 93.6, "PBE0-D4": 84.1, "range": "11.8 kJ/mol, 13% of their mean size"}, "entropy_at_298_K_and_1_bar_J_per_mol_K": 203, "zero_point_change_kJ_per_mol": -2.6}], "vapour_pressure_over_the_crystal": {"°C": [25, 75, 125], "log10_Pa": {"r²SCAN-D4": [1.3, 3.3, 4.8], "r²SCAN+rVV10": [-0.8, 1.6, 3.3], "PBE0-D4": [0.9, 3.0, 4.5]}, "K_at_which_it_is_133_Pa_(1_Torr)": {"rev-vdW-DF2": 358, "r²SCAN-D4": 317, "r²SCAN+rVV10": 363, "PBE0-D4": 326, "range": "46 K, 13% of their mean size"}}, "parts_of_the_first_static_energy_kJ_per_mol": {"parting_the_rigid_molecules_in_rev-vdW-DF2": 98.1, "their_relaxing_in_the_gas_in_rev-vdW-DF2": -1.0, "the_D4_term_of_r²SCAN-D4": 54.6, "the_D4_term_of_PBE0-D4": 92.1}, "in_rev-vdW-DF2": {"mean_bonds_Å": {"measured": {"Fe–C": 2.035}, "relaxed_crystal": {"Fe–C": 2.033}, "gas": {"Fe–C": 2.034}}, "crystal": {"density_g_per_cm3": 1.522, "short_contacts_between_molecules_Å": {"C···H": 2.62, "H···H": 2.11, "P···H": 3.07}, "lowest_optical_modes_at_Γ_cm-1": "4 30 30 33 40 42 43 44 47 48 48 59", "space_group": "P2_1/c", "hall_symbol": "-P 2ybc", "cell_Å_and_degrees": [13.524, 7.48, 10.409, 90.0, 105.883, 90.0], "fractional_sites": "Fe 0.6874 0.0155 0.9351; P 0.9643 0.6415 0.1695; C 0.8959 0.7971 0.0315; C 0.7339 0.2666 0.9058; C 0.6242 0.2605 0.8808; C 0.7623 0.1425 0.8171; C 0.5851 0.1321 0.7767; C 0.6705 0.0593 0.7371; C 0.6495 0.9449 0.1043; C 0.6108 0.8169 0.0000; C 0.7589 0.9534 0.1285; C 0.6965 0.7466 0.9597; C 0.7887 0.8315 0.0389; H 0.9068 0.4837 0.1195; H 0.0466 0.5921 0.1143; H 0.9407 0.9224 0.0476; H 0.8963 0.7436 0.9331; H 0.7862 0.3480 0.9815; H 0.5792 0.3371 0.9338; H 0.8403 0.1118 0.8136; H 0.5049 0.0933 0.7374; H 0.6667 0.9550 0.6629; H 0.6041 0.0264 0.1536; H 0.5302 0.7835 0.9563; H 0.8103 0.0423 0.1989; H 0.6931 0.6506 0.8798"}, "gas": {"Fe(C6H8P)(C5H5)": {"search": "The learned potential OrbMol-v2 relaxed 32 shaken starts, with any groups turned, and no other isomer tried. DFT relaxed the shape that it has in the crystal's start, and the potential's lowest. The first ended lower, by 0.6 kJ/mol. One ring was then turned halfway to its next atom and it was relaxed again, which gained under 0.3 kJ/mol, if anything.", "ligand_atoms_at_bonding_distance": "Fe has 10 C", "dipole_D": 1.03, "symmetry_within_0.3_Å": {"symmetry_number": 1, "is_chiral": true}, "lowest_modes_cm-1": "34 56 73 142 160 165 222 305 325 390 413 496", "structure_Å": "Fe 0.450 0.582 -0.443; P -1.903 -2.891 1.852; C -1.523 -1.094 1.423; C -0.707 2.062 -1.226; C 0.623 2.128 -1.757; C -0.622 2.187 0.199; C 1.530 2.295 -0.660; C 0.761 2.331 0.549; C 0.893 -1.108 -1.483; C 1.793 -0.942 -0.379; C -0.440 -1.170 -0.959; C 1.014 -0.902 0.822; C -0.374 -1.035 0.471; H -0.742 -3.110 2.658; H -2.729 -2.625 2.993; H -2.433 -0.682 0.956; H -1.313 -0.509 2.329; H -1.619 1.919 -1.802; H 0.897 2.043 -2.806; H -1.458 2.153 0.896; H 2.614 2.359 -0.730; H 1.158 2.428 1.557; H 1.170 -1.151 -2.534; H 2.874 -0.838 -0.446; H -1.354 -1.275 -1.542; H 1.398 -0.765 1.832"}}}, "run_times": ["r²SCAN single point on a molecule, to choose its spin, in VASP (26 atoms): 62 s on 16 vCPUs (AMD EPYC).", "rev-vdW-DF2 relaxation of a crystal and its cell in VASP (104 atoms): 1,054 s on 16 vCPUs (AMD EPYC).", "rev-vdW-DF2 force constants of a crystal by finite differences in VASP, 4 runs (208 atoms): 2,166 to 3,629 s each on 32 vCPUs (AMD EPYC, Intel Xeon).", "phonons and free energies from the force constants, in Phonopy (104 atoms): 6 s on 4 vCPUs (AMD EPYC).", "single points on a crystal, up to r²SCAN+rVV10, in VASP (104 atoms): 545 s on 16 vCPUs (AMD EPYC).", "single points on a crystal, up to PBE0, in VASP (104 atoms): 5,726 s on 16 vCPUs (AMD EPYC).", "rev-vdW-DF2 single point on a molecule in its crystal's shape, in VASP (26 atoms): 104 s on 16 vCPUs (AMD EPYC).", "a search of a molecule's shapes, with the learned potential OrbMol-v2 (26 atoms): 117 s on 8 vCPUs (AMD EPYC).", "rev-vdW-DF2 relaxation of a molecule in VASP, 3 runs (26 atoms): 445 to 884 s each on 16 vCPUs (AMD EPYC).", "rev-vdW-DF2 force constants of a molecule by finite differences in VASP, 3 runs (26 atoms): 1,377 to 1,635 s each on 16 vCPUs (AMD EPYC).", "single points on a molecule, up to r²SCAN+rVV10, in VASP (26 atoms): 260 s on 16 vCPUs (AMD EPYC).", "single points on a molecule, up to PBE0, in VASP (26 atoms): 128 s on 16 vCPUs (AMD EPYC)."]}